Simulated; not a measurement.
{"reaction": "[MoF(OH)₃(H₂O)₂] + H⁺ + e⁻ ⇌ [MoF(OH)₂(H₂O)₃]", "what": "Reduction of Mo(IV) with 1 × fluoride, at a net charge of 0, to Mo(III), with a proton for each electron", "ligand": {"name": "fluoride", "as_a_neutral_molecule": "HF", "SMILES_without_its_movable_protons,_and_with_its_donors_numbered": "[F-:1]"}, "about": "An equilibrium in water at 25 °C and infinite dilution, of the sort that decides what wet etches, cleans and polishes dissolve and keep in solution. A complex here has one central atom, and is given in its lowest form found, with whatever number of bound waters that has. Ions and ligands are crossed to fill series, so many of these species would really precipitate, polymerise or react further, or form too slowly to be seen, and none of that is considered.", "series": ["Reduction of M(IV) with 1 × fluoride, at a net charge of 0, to M(III), with a proton for each electron", "Reduction of Mo(IV) with 1 × L, at a net charge of 0, to Mo(III), with a proton for each electron", "Reduction of Mo(IV) with n × fluoride, at a net charge of 0, to Mo(III), with a proton for each electron", "Reduction of Mo(IV) with 1 × fluoride, at a net charge of q, to Mo(III), with a proton for each electron"], "method": {"solvent": "There are two models of the water, both inside a continuum. The fuller one gives each solute 12 explicit outer waters, beyond any that are bound to its centre. The other has no outer waters. The continuum has no hydrogen bonds, and hydrates small or highly charged ions too weakly, so without outer waters a reaction that neutralises charge is often too favourable by many powers of ten.", "structures": "The learned potential OrbMol-v2, with a cheap continuum and corrections from DFT, searched the number of bound waters, the donors, the protons' places, the shape and the conformation. The lowest forms were then relaxed in B3LYP-D4 by PySCF, in C-PCM water with SMD's radii, with def2-SVP on H to F, def2-TZVP on heavier atoms (less the main groups' f functions), and diffuse functions on N, chalcogens and halogens. They were ranked by their free energy in ωB97M-V, the main method, less 8 kJ/mol for each bound water, which is our estimate of its gain from outer waters. The lowest was given outer waters, as were any close second and any likely form with one or two more bound waters, which may last only among outer ones. The lowest of those was then taken, by that method and the potential's vibrations, or by DFT's own where those were in doubt. It's used in every method. The model with no outer waters uses the form from which that cluster was begun, which needn't be its own lowest. Except under its clusters, a species is described below as it is with no outer waters.", "outer_waters": "The learned potential searched about 250 arrangements of the outer waters on that form, and B3LYP-D4 relaxed the whole of the likeliest cluster in which the solute keeps its protons and ligands. Its vibrations are from one-sided differences of DFT's forces, less the potential's estimate of their anharmonic error. A solute X has the chemical potential of X(H₂O)₁₂, less that of (H₂O)₁₂ at a twelfth of the liquid's concentration. One minimum so stands for the liquid's many arrangements. Bound waters may come off as it relaxes, which leaves more than 12 outer ones, and those further ones are subtracted at water's own chemical potential. The solute's conformation isn't searched again among the waters, so it may keep an inner hydrogen bond that they would really open. A free ligand, or an ion with only water's ligands, usually has the mean of two or three independent searches. Any CCSD(T) value with outer waters is ωB97M-V's, plus what CCSD(T) changes in the reaction without them, in which each proton is for this counted as H₃O⁺ less H₂O. There is none if a species has another form among the waters.", "free_energies": "All methods share the terms for nuclear motion: a rigid rotor with B3LYP-D4's unscaled harmonic vibrations, from differences of its forces, with Grimme's free-rotor entropy for modes under about 100 cm⁻¹. Small imaginary wavenumbers, which waters' nearly free turns often give, count as real. The terms include the spin's multiplicity and the symmetry number, which for a complex and its clusters is that of its donors on the nearest ideal polyhedron, halved if it's chiral and its ligand isn't. A linear complex has the whole molecule's, if that is larger. Other forms, conformers and orbital degeneracy aren't counted. Solutes are at 1 mol/L, and water is the pure liquid.", "stand_ins": "So it searched again, with a closed-shell element standing in for the centre, for the outer waters of [MoF(OH)₃(H₂O)₂], and for the outer waters of [MoF(OH)₂(H₂O)₃]. DFT relaxed both results with the real element, and the second was taken if it was clearly lower or a new form.", "energies": "Final energies are single points by PySCF, in the def2-TZVPD basis with density fitting, in SMD's continuum of water at 25 °C, with SMD18's radii for Br and I and at least 2 Å for each metal. Elements past Kr have def2's scalar-relativistic core potentials, and there is no other relativity, no spin–orbit coupling and no counterpoise correction. The second continuum is C-PCM, with 1.2 times the van der Waals radii (1.32 Å for H, and at least 2.4 Å for metals) and no surface tensions. The values in a vacuum are on the same structures. There most ions with two or more negative charges don't bind their last electrons, which only the basis holds in. Open shells are unrestricted. Several fillings of the centre's open shell were tried where its levels lie close.", "water": "With outer waters, a water molecule's chemical potential is the step from (H₂O)₁₂ to (H₂O)₁₃, by the means of about 16 searches of each. Without them, it's that of one molecule in the continuum, at 55.34 mol/L.", "electrons": "The electron is at the standard hydrogen electrode, with H₂ gas at 1 bar calculated in the same method.", "properties": "Charges, spins and Wiberg's bond orders are of ωB97M-V's orbitals in SMD, in intrinsic atomic orbitals that are built on the free atoms' Hartree–Fock orbitals. The frontier levels are that calculation's too, where the lowest empty one is often a diffuse state, and the dipole is about the centre of mass.", "tests": "Of 464 species that were searched again with twice the starts, 13 came out over 14 kJ/mol lower with outer waters, which is 2.5 powers of ten in a constant, and 13 as much higher. The largest fall was 25 kJ/mol. Of 925 searches of outer waters on ions that had several, 1 ended over 25 kJ/mol above their middle one, or the lower of two. Such a stray is left out, but wouldn't be noticed in a complex with a ligand, which nearly always has only one. In 189 reactions with no outer waters, ωB97M-V/def2-QZVPPD was 2.9 kJ/mol from the main method on average (4.2% of their free energies' mean size). In 189 reactions with no outer waters, ωB97M-V by Psi4 was 0.9 kJ/mol from the main method on average (1.3% of their free energies' mean size).", "runs": "The runs below include those on rival forms, whose warnings needn't apply to the forms that are used."}, "results": [{"model": "with 12 outer waters", "equation": "[MoF(OH)₃(H₂O)₂] + H⁺ + e⁻ ⇌ [MoF(OH)₂(H₂O)₃]", "known_error": "Against 76 potentials that were measured, or follow from measured constants, ωB97M-V's values with 12 outer waters were 0.20 V off on average (34% of their mean size), with a mean error of +0.12. The other methods' average misses were: PBE0-D3(BJ) 0.19, r²SCAN-D4 0.31, CCSD(T) 0.08 (on 12). Between like-charged cases that differ only in the ion or the ligand, the 104 changes were off by 35% of their measured mean size, and 96% of the 83 of 0.2 V or more had the right sign. Within one oxidation state, the 46 changes were off by 14% of their measured mean size, and 100% of the 35 of 0.2 V or more had the right sign. The check of ωB97M-V, whose marks were 0.3 V, 50% and 85%, was passed. For the 4 with this case's charges, the mean error was +0.08. Too few have this ion or this ligand to give an error for those.", "scatter": "Independent searches of one solute's outer waters scatter by about 6 kJ/mol, which here is a standard deviation of about 0.08 in the value.", "standard potential against the hydrogen electrode, in V": {"ωB97M-V": 0.07, "PBE0-D3(BJ)": 0.0, "r²SCAN-D4": -0.3}, "agreement": "The 3 methods differ in sign, and span 0.37. They share the structures and the model of the water, whose errors aren't in that spread."}, {"model": "with no outer waters", "equation": "[MoF(OH)₃(H₂O)₂] + H⁺ + e⁻ ⇌ [MoF(OH)₂(H₂O)₃]", "known_error": "Against 76 potentials that were measured, or follow from measured constants, ωB97M-V's values with no outer waters were 0.47 V off on average (83% of their mean size), with a mean error of +0.43. The other methods' average misses were: PBE0-D3(BJ) 0.36, r²SCAN-D4 0.27, LC-ωPBE-D3(BJ) 0.44, CCSD(T) 0.29 (on 12). Between like-charged cases that differ only in the ion or the ligand, the 104 changes were off by 29% of their measured mean size, and 99% of the 83 of 0.2 V or more had the right sign. Within one oxidation state, the 46 changes were off by 18% of their measured mean size, and 100% of the 35 of 0.2 V or more had the right sign. The check of ωB97M-V, whose marks were 0.3 V, 50% and 85%, was missed. For the 4 with this case's charges, the mean error was +0.25. Too few have this ion or this ligand to give an error for those.", "standard potential against the hydrogen electrode, in V": {"ωB97M-V": -0.26, "PBE0-D3(BJ)": -0.37, "r²SCAN-D4": -0.65, "LC-ωPBE-D3(BJ)": -0.21}, "agreement": "The 4 methods agree in sign, and span 0.44, or 169% of ωB97M-V's value. They share the structures and the model of the water, whose errors aren't in that spread.", "in_another_continuum": {"ωB97M-V in C-PCM": -0.36}}], "change_per_unit_of_pH_V": -0.059, "free_energy's_parts_kJ_per_mol, with H₂ as the reductant": {"ωB97M-V energy in a vacuum": 69.0, "ωB97M-V SMD solvation": -58.5, "B3LYP-D4 nuclear motion, with spin and symmetry": 14.8, "total with no outer waters": 25.3, "ωB97M-V change to the model with outer waters": -32.2, "total with 12 outer waters": -6.9}, "species": [{"species": "[MoF(OH)₃(H₂O)₂]", "spin": "triplet", "spins_tried": ["triplet", "singlet"], "ωB97M-V_⟨S²⟩": 2.008, "coordination_number": 6, "shape": "distorted octahedral", "opposite_each_other": ["F and H₂O", "H₂O and OH", "OH and OH"], "bonds_to_the_centre": [{"donor": "F", "B3LYP-D4_lengths_Å": [1.982], "ωB97M-V_bond_orders": [0.55]}, {"donor": "OH", "B3LYP-D4_lengths_Å": [1.92, 1.958, 1.959], "ωB97M-V_bond_orders": [0.84, 0.73, 0.74]}, {"donor": "H₂O", "B3LYP-D4_lengths_Å": [2.201, 2.319], "ωB97M-V_bond_orders": [0.29, 0.22]}], "ωB97M-V_charges_e": {"Mo": 1.74, "F": -0.65, "OH, on average": -0.47, "H₂O, on average": 0.16}, "ωB97M-V_spin_on_the_centre": 1.87, "most_positive_proton": {"on": "O", "ωB97M-V_charge_e": 0.442, "B3LYP-D4_bond_length_Å": 0.973}, "ωB97M-V_levels_eV": {"highest filled": -8.38, "lowest empty": 0.506}, "ωB97M-V_dipole_D": 14.96, "ωB97M-V_SMD_solvation_energy_kJ_per_mol": -191.6, "B3LYP-D4_zero_point_energy_kJ_per_mol": 239.3, "symmetry_number": 1, "searched": {"relaxations by the learned potential": 264, "constitutions ranked by DFT": 12, "forms that DFT began to relax": 14}, "other_forms": [{"form": "[MoF(OH)₃(H₂O)]", "spin": "triplet", "shape": "trigonal bipyramidal", "donors": {"F": 1, "OH": 3, "H₂O": 1}, "free_energy_above_it_with_no_outer_waters_kJ_per_mol": {"ωB97M-V": -5.3, "PBE0-D3(BJ)": -11.3, "r²SCAN-D4": -4.6, "LC-ωPBE-D3(BJ)": -8.7}}, {"form": "[MoOF(OH)(H₂O)₂]", "spin": "singlet", "shape": "square pyramidal", "donors": {"F": 1, "OH": 1, "O": 1, "H₂O": 2}, "free_energy_above_it_with_no_outer_waters_kJ_per_mol": {"ωB97M-V": 20.7, "PBE0-D3(BJ)": 35.1, "r²SCAN-D4": 53.4, "LC-ωPBE-D3(BJ)": 38.4}}], "B3LYP-D4_harmonic_wavenumbers_cm⁻¹": "90 112 144 155 165 178 193 207 209 232 236 272 313 360 362 408 417 468 504 542 574 599 633 672 754 787 903 1556 1600 3727 3740 3746 3756 3766 3800 3827", "B3LYP-D4_atoms_Å": "Mo 0.000 0.000 0.000; F -0.073 1.068 1.668; O -1.022 1.356 -0.978; O 1.653 1.456 -0.727; O 1.644 -0.951 0.473; O -1.368 -1.150 0.702; O 0.076 -1.229 -1.825; H -1.228 1.178 -1.910; H 2.484 1.042 -1.011; H 1.376 2.037 -1.455; H 2.189 -0.557 1.174; H -1.643 -1.878 0.119; H -0.262 -0.841 -2.650; H 0.945 -1.609 -2.042", "forms_compared_with_outer_waters": {"about": "Each is from its own search, and as DFT left it. Their free energies are by ωB97M-V and the learned potential's vibrations, and are unsure by about 10 kJ/mol. ", "forms": [{"form": "[MoF(OH)₃(H₂O)₂]", "spin": "triplet", "shape": "octahedral", "donors": {"F": 1, "OH": 3, "H₂O": 2}, "free_energy_kJ_per_mol": 0}, {"form": "[MoF(OH)₃(H₂O)]", "spin": "triplet", "shape": "trigonal bipyramidal", "donors": {"F": 1, "OH": 3, "H₂O": 1}, "free_energy_kJ_per_mol": 19}]}, "its_clusters_with_outer_waters": [{"hydrogen_bonds_given_to_the_outer_waters": 6, "hydrogen_bonds_taken_from_them": 6, "ωB97M-V_charge_on_them_e": 0.04, "B3LYP-D4_bonds_to_the_centre_Å": {"F": [2.023], "OH": [1.908, 1.968, 1.975], "H₂O": [2.151, 2.306]}, "ωB97M-V_chemical_potential_less_that_with_no_outer_waters_kJ_per_mol": -14.5}], "the_first_cluster's_B3LYP-D4_atoms_Å": "Mo 0.000 0.000 0.000; F -0.364 0.577 1.904; O -1.221 1.412 -0.623; O 1.470 1.749 -0.310; O 1.715 -0.823 0.530; O -1.186 -1.469 0.281; O 0.339 -0.582 -2.043; H -1.275 1.554 -1.585; H 2.390 1.453 -0.381; H 1.319 2.369 -1.079; H 1.956 -0.771 1.490; H -1.165 -2.209 -0.381; H 0.088 0.123 -2.701; H 1.222 -0.954 -2.324; O 2.477 -0.729 3.167; H 3.291 -1.240 3.290; H 2.712 0.197 3.426; O 2.952 1.894 3.846; H 2.267 2.336 3.285; H 3.801 2.224 3.514; O -0.491 1.495 -3.479; H 0.101 2.252 -3.250; H -0.636 1.530 -4.436; O -0.514 5.336 -1.350; H -0.043 6.106 -0.996; H -0.839 4.837 -0.552; O -1.378 3.778 0.688; H -1.367 2.906 0.212; H -0.650 3.688 1.333; O 4.107 -0.662 -0.709; H 3.245 -0.672 -0.211; H 4.406 0.260 -0.693; O 2.688 -1.628 -2.781; H 3.353 -1.208 -2.177; H 3.003 -1.491 -3.687; O -0.839 -3.663 -1.309; H -0.927 -3.489 -2.258; H 0.136 -3.612 -1.129; O 1.060 3.415 -2.365; H 1.860 3.787 -2.766; H 0.526 4.191 -2.032; O 0.936 2.871 2.243; H 1.331 2.750 1.356; H 0.390 2.052 2.309; O 1.805 -3.337 -0.670; H 1.768 -2.501 -0.145; H 2.184 -3.040 -1.519; O -2.246 -2.213 2.688; H -2.699 -3.053 2.524; H -1.871 -1.955 1.810"}, {"species": "[MoF(OH)₂(H₂O)₃]", "spin": "quartet", "spins_tried": ["quartet"], "ωB97M-V_⟨S²⟩": 3.758, "coordination_number": 6, "shape": "octahedral", "opposite_each_other": ["F and H₂O", "H₂O and OH", "H₂O and OH"], "bonds_to_the_centre": [{"donor": "F", "B3LYP-D4_lengths_Å": [2.019], "ωB97M-V_bond_orders": [0.5]}, {"donor": "OH", "B3LYP-D4_lengths_Å": [2.038, 2.04], "ωB97M-V_bond_orders": [0.61, 0.6]}, {"donor": "H₂O", "B3LYP-D4_lengths_Å": [2.225, 2.257, 2.264], "ωB97M-V_bond_orders": [0.28, 0.25, 0.24]}], "ωB97M-V_charges_e": {"Mo": 1.46, "F": -0.69, "H₂O, on average": 0.15, "OH, on average": -0.61}, "ωB97M-V_spin_on_the_centre": 2.79, "most_positive_proton": {"on": "O", "ωB97M-V_charge_e": 0.438, "B3LYP-D4_bond_length_Å": 0.972}, "ωB97M-V_levels_eV": {"highest filled": -7.327, "lowest empty": 0.538}, "ωB97M-V_dipole_D": 16.99, "ωB97M-V_SMD_solvation_energy_kJ_per_mol": -250.2, "B3LYP-D4_zero_point_energy_kJ_per_mol": 261.4, "symmetry_number": 1, "searched": {"relaxations by the learned potential": 132, "constitutions ranked by DFT": 4, "forms that DFT began to relax": 7}, "B3LYP-D4_harmonic_wavenumbers_cm⁻¹": "69i 85 95 100 110 112 129 141 151 161 168 177 184 194 314 322 338 403 410 418 463 490 530 574 576 601 705 722 1575 1576 1583 3733 3736 3742 3785 3790 3808 3809 3816", "B3LYP-D4_atoms_Å": "Mo 0.000 0.000 0.000; F 1.616 -1.196 -0.186; O 0.559 0.945 -1.972; O -1.710 1.411 0.185; O -1.252 -1.259 -1.005; O 1.351 1.527 0.985; O -0.396 -0.764 1.848; H -0.176 1.287 -2.507; H 1.133 1.741 1.907; H -2.458 1.241 -0.414; H -1.257 -0.492 2.199; H -1.632 -1.945 -0.436; H 1.446 2.381 0.533; H 1.083 0.391 -2.575; H -1.517 2.360 0.107", "its_clusters_with_outer_waters": [{"hydrogen_bonds_given_to_the_outer_waters": 8, "hydrogen_bonds_taken_from_them": 7, "ωB97M-V_charge_on_them_e": -0.03, "B3LYP-D4_bonds_to_the_centre_Å": {"F": [2.043], "OH": [2.076, 2.08], "H₂O": [2.2, 2.204, 2.215]}, "ωB97M-V_chemical_potential_less_that_with_no_outer_waters_kJ_per_mol": -46.7}], "the_first_cluster's_B3LYP-D4_atoms_Å": "Mo 0.000 0.000 0.000; F 1.598 -1.113 0.618; O 1.211 1.046 -1.531; O -1.724 1.229 -0.595; O -0.522 -1.410 -1.437; O 0.579 1.567 1.437; O -1.138 -0.956 1.450; H 0.674 1.338 -2.323; H -0.053 1.785 2.169; H -2.133 0.850 -1.414; H -2.001 -0.522 1.568; H -0.874 -2.219 -1.022; H 0.864 2.410 1.007; H 2.016 0.580 -1.889; H -1.514 2.178 -0.823; O 3.346 -0.269 -2.472; H 4.041 0.238 -2.917; H 3.760 -0.672 -1.663; O 3.502 5.257 -0.116; H 3.913 5.435 -0.977; H 4.232 4.943 0.441; O -0.368 1.941 -3.511; H -1.077 1.262 -3.472; H -0.708 2.678 -2.964; O 1.385 3.509 -0.249; H 2.174 4.102 -0.226; H 1.607 2.740 -0.816; O -3.308 1.217 1.765; H -2.635 1.502 2.418; H -2.853 1.299 0.903; O -1.155 1.812 3.496; H -1.036 2.460 4.206; H -0.880 0.932 3.866; O -2.196 -0.070 -2.907; H -2.968 -0.548 -3.242; H -1.607 -0.737 -2.426; O -1.509 -3.423 0.502; H -2.462 -3.582 0.430; H -1.429 -2.521 0.927; O 4.076 -1.422 -0.150; H 4.644 -0.883 0.421; H 3.157 -1.303 0.206; O -1.058 3.695 -1.379; H -1.605 4.467 -1.170; H -0.179 3.842 -0.946; O 1.239 -1.958 -3.412; H 0.596 -1.771 -2.677; H 2.019 -1.413 -3.188; O -0.311 -0.712 3.947; H -0.842 -1.309 4.494; H -0.598 -0.890 2.999"}], "run_times": ["a search by a learned potential (OrbMol-v2, with a cheap continuum), with single points and forces by B3LYP-D4 in C-PCM water in PySCF, 3 runs (14 to 15 atoms): 120 to 167 s each on 8 vCPUs (AMD EPYC).", "relaxation of the likeliest forms by B3LYP-D4 in C-PCM water, in PySCF, 3 runs (14 to 15 atoms): 226 to 774 s each on 8 vCPUs (AMD EPYC).", "a search by a learned potential (OrbMol-v2, with a cheap continuum), with single points by B3LYP-D4 in C-PCM water in PySCF (3 atoms): 18 s on 8 vCPUs (AMD EPYC).", "relaxation of the likeliest forms by B3LYP-D4 in C-PCM water, in PySCF (3 atoms): 17 s on 4 vCPUs (AMD EPYC).", "vibrations by B3LYP-D4 in C-PCM water, in PySCF, 4 runs (2 to 11 atoms): 5 to 298 s each on 4 vCPUs (AMD EPYC, Intel Xeon).", "def2-TZVPD single points in PySCF, in four functionals in SMD water, and in ωB97M-V also in C-PCM and a vacuum, 12 runs (2 to 15 atoms): 5 to 454 s each on 4 vCPUs (AMD EPYC, Intel Xeon).", "vibrations by B3LYP-D4 in C-PCM water, in PySCF, 2 runs (14 to 15 atoms): 197 to 271 s each on 16 vCPUs (AMD EPYC, Intel Xeon).", "a search of outer waters by a learned potential (OrbMol-v2, with a cheap continuum), 3 runs (47 to 51 atoms): 410 to 906 s each on 32 vCPUs (AMD EPYC, Intel Xeon).", "relaxation with outer waters by B3LYP-D4 in C-PCM water, in PySCF, 6 runs (47 to 51 atoms): 898 to 1,135 s each on 16 vCPUs (AMD EPYC, Intel Xeon).", "a search of outer waters by a learned potential (OrbMol-v2, with a cheap continuum), with a closed-shell stand-in for the centre, 3 runs (47 to 51 atoms): 957 to 1,590 s each on 32 vCPUs (AMD EPYC).", "def2-TZVPD single points in PySCF, in three functionals in SMD water, 3 runs (47 to 51 atoms): 1,211 to 1,677 s each on 16 vCPUs (AMD EPYC, Intel Xeon).", "vibrations with outer waters by B3LYP-D4 in C-PCM water, in PySCF, 6 runs (50 to 51 atoms): 1,238 to 1,934 s each on 32 vCPUs (AMD EPYC, Intel Xeon).", "relaxation by B3LYP-D4 in C-PCM water, in PySCF (2 atoms): 17 s on 4 vCPUs (AMD EPYC)."]}